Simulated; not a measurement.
{"formula": "NbO2F", "space_group": "Ima2", "property": "electronic permittivity and Born charges", "method": {"name": "HSE06 perturbation theory, with the ions held, on the structure from r²SCAN", "program": "dft", "known_error": "In our tests of HSE06 on 19 crystals without moments, the electronic permittivity was typically 2% from the measured one, and at worst 35% too low."}, "notes": ["The indices and the reflectance, at normal incidence, hold well below the gap and above the vibrations, and the polarisability is by Clausius and Mossotti's relation. A single permittivity is a mean over directions, and the single index and the reflectance follow from the mean electronic permittivity. The principal indices are listed lowest first, and the birefringence is their spread.", "Tensors have x along a and y in the plane of a and b, and a Born tensor is that of the atom at its site's listed position, with a row for each direction of the field. An element's sites are numbered in the structure's order.", "The structure's stability wasn't tested in HSE06.", "The remaining notes are on the crystal's structure and ground state.", "The gap in r²SCAN is typically 20 to 30% too narrow, by our tests."], "values": {"electronic_permittivity": 3.9, "refractive_index": 1.98, "principal_refractive_indices": [1.806, 1.997, 2.111], "birefringence": 0.306, "reflectance_below_the_gap": 0.107, "electronic_polarisability_Å3_per_formula_unit": 7.03, "electronic_permittivity_tensor": [[3.99, 0, 0], [0, 3.26, 0], [0, 0, 4.46]], "born_charges_e": [{"site": "Nb", "mean": 7.59, "tensor": [[7.9, 0, 0], [0, 6.25, -0.63], [0, 0.59, 8.63]]}, {"site": "O1", "mean": -3.03, "tensor": [[-5.03, -3.43, 0], [-2.43, -2.91, 0], [0, 0, -1.15]]}, {"site": "O2", "mean": -2.92, "tensor": [[-1.05, 0, 0], [0, -1.08, 1.25], [0, 0.48, -6.64]]}, {"site": "F", "mean": -1.64, "tensor": [[-1.82, -1.21, 0], [-1.4, -2.26, 0], [0, 0, -0.84]]}]}, "structure": {"cell": {"a": 5.625, "b": 5.569, "c": 7.643}, "sites": [["Nb", "4b", 0.25, 0.218, 0], ["O", "4a", 0, 0, 0.0402], ["O", "4b", 0.25, 0.1971, 0.7618], ["F", "4a", 0, 0, 0.4856]], "relaxed_in": "r²SCAN", "starting_structure": "a calculated one from the Alexandria database"}, "ground_state": {"method": "r²SCAN", "program": "dft", "energy_above_hull_meV_per_atom": 37, "magnetic_order": "none"}, "notes_on_the_results": {"notes": ["The remaining notes are on the crystal's structure and ground state.", "The crystal lies 37 meV per atom above another structure of this formula, one from our own calculations in space group P3_121."]}, "run_times": {"this_property": ["HSE06 single point (8 atoms, 48 k-points): 10 s on 16 vCPUs (AMD EPYC).", "HSE06 DFPT permittivity and Born charges with their ground state (8 atoms, 48 k-points, further k-points of its own for the field's response): 29 s on 16 vCPUs (AMD EPYC).", "Together these used 10 vCPU-minutes."]}}